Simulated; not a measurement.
{"formula": "CaV3O8", "space_group": "C2/m", "property": "core-level binding energy in X-ray photoemission", "of": {"line": "Ca 2p3/2"}, "method": {"name": "r²SCAN+U (U = 1 eV on V) without the valence electrons' spin–orbit coupling, with a core electron taken out of one atom in a supercell of 48 atoms, and the valence electrons relaxed (ΔSCF)", "program": "dft", "known_error": "We have set no line with a U against a measurement. Without one, r²SCAN's own energies in crystals with a gap were usually too high, by up to 1.3 eV for a 1s line and 3.8 for others."}, "notes": ["The spins were started in the crystal's ferromagnetic order.", "Counted from the valence band's top, an energy tells as much of that top as of the atom's charge, and a spectrum that is counted from the Fermi level would lie higher.", "The energies are the calculation's own, with no measured line to set their scale. In the supercell, the DFT code's search for a lower state of the electrons was off. Satellites, vibrations and surfaces are left out.", "The remaining notes are on the crystal's structure and ground state.", "r²SCAN+U can choose the wrong magnetic order, or give one to a crystal that really has none.", "A U can give moments to a compound with one d electron that really has none, as it does the metal SrVO₃, and VO₂, whose ions really pair."], "caution": "The crystal's structure or ground state is in some doubt; see the notes after the results.", "values": {"binding_energy_from_the_valence_band_top_eV": 347.16, "counted_from": "the valence band's top"}, "structure": {"cell": {"a": 8.387, "b": 5.614, "c": 6.78, "beta": 90.91}, "sites": [["Ca", "2a", 0, 0, 0], ["V", "2c", 0, 0, 0.5], ["V", "4i", 0.3629, 0, 0.726], ["O", "4i", 0.2172, 0, 0.5434], ["O", "4i", 0.2794, 0, 0.9427], ["O", "8j", 0.0237, 0.2402, 0.2903]], "relaxed_in": "r²SCAN+U (U = 1 eV on V)", "starting_structure": "a calculated one from the Open Quantum Materials Database"}, "ground_state": {"method": "r²SCAN+U", "program": "dft", "energy_above_hull_meV_per_atom": 16, "magnetic_order": "ferromagnetic", "kind_of_order_is_decided_in_this_method": false}, "notes_on_the_results": {"notes": ["The same calculation in plain r²SCAN gives 347.61 eV.", "The hole leaves the supercell charged. The DFT code adds 0.49 eV for its periodic images, with the electrons' permittivity of 4.2 to 5.4 that it gives in PBEsol+U.", "The remaining notes are on the crystal's structure and ground state.", "Learned potentials relaxed some other structures of this formula and put them higher, and DFT didn't calculate them, so one may still be lower.", "The magnetic order is undecided, since the lowest states are too close to rank with confidence.", "The gap depends on the order: in r²SCAN+U and on the same k-points, another state, with opposed spins and no net moment, has a gap that is 0.19 eV wider."]}, "run_times": {"this_property": ["r²SCAN+U single point (12 atoms, 48 k-points, spin-polarised): 6 s on 4 vCPUs (AMD EPYC).", "PBEsol+U DFPT permittivity and Born charges with their ground state (12 atoms, 245 k-points, 384-point k-mesh for the field's response in a reduced basis, spin-polarised): 2.8 min on 16 vCPUs (AMD EPYC).", "pydefect, image-charge correction: 2 s on 4 vCPUs (Intel Xeon).", "r²SCAN+U ΔSCF core-level binding energy from a ground state and a core-hole run (48 atoms, 12 k-points, spin-polarised): 54 s on 16 vCPUs (AMD EPYC).", "r²SCAN single point (12 atoms, 48 k-points, spin-polarised): 9 s on 4 vCPUs (AMD EPYC).", "r²SCAN ΔSCF core-level binding energy from a ground state and a core-hole run (48 atoms, 12 k-points, spin-polarised): 63 s on 16 vCPUs (AMD EPYC).", "Together these used 77 vCPU-minutes."]}}